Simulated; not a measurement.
{"formula": "Eu2SiO4", "space_group": "P2_1/c", "property": "orbital make-up of the electronic states", "method": {"name": "r²SCAN, with Löwdin's projections of the states", "program": "our DFT code", "known_error": "In our tests on 61 crystals, our DFT code and VASP agreed within 0.05 eV on a centre and 1 point on a share nine times in ten, but another choice of orbitals often changes a share by 10 to 60% of itself, and typically moves a centre by 0.1 eV, or by 0.3 for an early metal's d and 0.7 for a metal's p."}, "notes": ["Our DFT code projects the states on free atoms' orbitals, made orthogonal by Löwdin's method, and our own script averages over energy, so counts and shares are approximate.", "A shell's centre is the mean energy of the middle 80% of its filled states, over all its element's atoms, and its marks are the means around their 10% and 90% points. Its count includes its share of the bonds, so a formally empty shell has one too.", "What a shell has below the lowest energy that is counted, as in the 2s bands of N, O and F, is left out, so its count can be short.", "Energies are from the valence-band top, and states are counted down to −12 eV. A shell may have gaps between its marks, so its centre is a mean and needn't be a level. Weight in a distant band can pull a mark far out, and the centre too.", "The shares of the highest filled and the lowest empty state are means over any states that are degenerate with them. Those within 0.3 eV can differ, since a flatter band nearby can outweigh that state.", "The d shell of Eu is wide enough to take in part of the neighbours' states, so its weight in the filled states can be too high.", "These states are calculated without spin–orbit coupling, which would split Eu 4f.", "The remaining notes are on the crystal's structure and ground state.", "r²SCAN can make the volume of a compound of divalent Eu 5% too small.", "r²SCAN puts europium's filled 4f states too high, so the real gap may be much wider than r²SCAN's.", "r²SCAN can choose the wrong magnetic order, or give one to a crystal that really has none."], "caution": "Some of these results are doubtful; see the notes after them.", "values": {"filled_shells": {"Eu 5d": {"electrons_per_atom": 0.8, "centre_eV": -6.69, "lower_mark_eV": -8.7, "upper_mark_eV": -3.7}, "Eu 4f": {"electrons_per_atom": 7.0, "centre_eV": -0.32, "lower_mark_eV": -0.6, "upper_mark_eV": -0.1}, "Si 3p": {"electrons_per_atom": 0.9, "centre_eV": -8.09, "lower_mark_eV": -8.4, "upper_mark_eV": -7.1}, "O 2p": {"electrons_per_atom": 5.0, "centre_eV": -6.5, "lower_mark_eV": -8.7, "upper_mark_eV": -5.0}}, "shares_within_0.3_eV_of_the_valence_band_top_percent": {"Eu 4f": 98, "Eu 5d": 1, "O 2p": 1}, "shares_within_0.3_eV_of_the_conduction_band_bottom_percent": {"Eu 5d": 20, "Eu 4f": 7, "O 2p": 4, "Si 3p": 1, "the rest": 68}, "shares_of_the_highest_filled_state_percent": {"Eu 4f": 98, "O 2p": 2}, "shares_of_the_lowest_empty_state_percent": {"Eu 5d": 13, "Eu 4f": 10, "O 2p": 1, "the rest": 75}, "other_spins_edge_below_the_valence_band_top_eV": 4.56, "other_spins_edge_above_the_conduction_band_bottom_eV": 0.55, "top_and_bottom_have_opposite_spins": false}, "structure": {"cell": {"a": 5.655, "b": 7.073, "c": 10.918, "beta": 117.53}, "sites": [["Eu", "4e", 0.0248, -0.0001, 0.3023], ["Eu", "4e", 0.3104, 0.6575, 0.5761], ["Si", "4e", 0.3401, 0.2205, 0.5816], ["O", "4e", 0.1498, 0.176, 0.1385], ["O", "4e", 0.2516, 0.1832, 0.9289], ["O", "4e", 0.2872, 0.5051, 0.0689], ["O", "4e", 0.3453, 0.7351, 0.3187]], "relaxed_in": "r²SCAN", "starting_structure": "a calculated one from the Materials Project"}, "ground_state": {"method": "r²SCAN", "program": "our DFT code", "energy_above_hull_meV_per_atom": 0, "magnetic_order": "ferromagnetic"}, "notes_on_the_results": {"notes": ["The rest of the states lies in shells that aren't named, such as most elements' outer s, or in no orbital, as between the atoms. At the conduction-band bottom it is so large that the named shells are a poor description. Most metals' empty p shells aren't projected on, so their neighbours' counts and shares take in part of that weight."]}, "run_times": {"this_property": ["Our DFT code, r²SCAN single point with density of states (28 atoms, 60 k-points, 480-point k-mesh for the density of states, spin-polarised): 3.5 min on 16 vCPUs (AMD EPYC)."]}}